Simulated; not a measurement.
{"formula": "LiTl2AgTe4", "space_group": "I-4", "property": "refractive index and optical absorption", "method": {"name": "r²SCAN with spin–orbit coupling, by independent particles, with the shift that would give HSE06's gap without the coupling, and without excitons, local fields or phonons", "program": "dft", "known_error": "In our tests it missed 15 measured gaps of compounds of Tl, Pb or Bi by 0.4 eV on average, mostly too low, and eight refractive indices were 4% too high."}, "notes": ["Each transition is smeared by 0.1 eV, which limits how well an onset is placed.", "The remaining notes are on the crystal's structure and ground state.", "The ground state's two gaps alone don't show whether spin–orbit coupling has inverted the bands.", "r²SCAN+rVV10 puts Cu's and Ag's filled d levels too high, so such a compound's gap is typically 0.6 to 1.1 eV too narrow, and can close.", "With spin–orbit coupling a gap in r²SCAN+rVV10 is usually too narrow, unless the bands are inverted, so it needn't be nearer the real one than the gap without."], "caution": "Some of these results are doubtful; see the notes after them.", "structure": {"cell": {"a": 6.487, "c": 12.952}, "sites": [["Li", "2a", 0, 0, 0], ["Tl", "2b", 0, 0, 0.5], ["Tl", "2c", 0, 0.5, 0.25], ["Ag", "2d", 0, 0.5, 0.75], ["Te", "8g", 0.2338, 0.2474, 0.8761]], "relaxed_in": "r²SCAN+rVV10", "starting_structure": "a calculated one from the Open Quantum Materials Database"}, "values": {"refractive_index_at_long_wavelengths": 3.46, "electronic_permittivity": 12.0, "refractive_index_at_589_nm": 3.08, "refractive_index_at_589_nm_by_polarisation": {"across c": 3.08, "along c": 3.07}, "birefringence_at_long_wavelengths": 0.055, "birefringence_at_589_nm": 0.009, "abbe_number": null, "onset_of_direct_absorption_at_1_per_μm_eV": 0.56, "onset_above_band_gap_eV": 0.0, "onset_of_direct_absorption_at_10_per_μm_eV": 1.46, "direct_absorption_at_589_nm_per_μm": 36, "efficiency_of_an_ideal_solar_cell_0.5_μm_thick_by_direct_absorption_percent": 16.8}, "ground_state": {"method": "r²SCAN+rVV10", "program": "dft", "energy_above_hull_meV_per_atom": 71, "magnetic_order": "none"}, "notes_on_the_results": {"notes": ["Every transition is moved up by 0.36 eV, which without the coupling would make the least direct gap 0.79 eV, as in HSE06. The coupling narrows r²SCAN's least direct gap by 0.23 eV, to 0.20 eV, which the shift makes 0.56 eV. It narrows r²SCAN's band gap by 0.23 eV, and the same change turns the 0.79 eV in HSE06 into 0.56 eV.", "All polarisations reach 1 per μm together, at 0.56 eV.", "Up to 8 eV, the mean ε₂, smoothed by 0.1 eV, has peaks of 11 at 1.8 eV, 7.2 at 3.8 eV and 8.6 at 5.5 eV.", "Light of 589 nm lies above the direct gap, so the index there is the real part of a complex one, which we haven't tested and which can change fast with the wavelength. The mean index doesn't rise from 656 nm to 486, where it is 3.47 and 2.65, so it has no Abbe number.", "Sunlight (AM1.5G) offers 64.3 mA/cm² above the band gap of 0.56 eV, of which a film 500 nm thick on a mirror, with no reflection at its front, absorbs 61.8. With only the radiative loss of a perfect absorber with that gap, a film's efficiency would be 16.8%. That is as uncertain as the absorption near the edge.", "Without the coupling, by the same functional and shift, absorption would reach 1 per μm at 0.79 eV, which is at its band gap of 0.79 eV; the spread between polarisations would be 0.10 eV; at 589 nm the absorption would be 39 per μm and the index 2.98; a film's efficiency would be 25.0%.", "The shift exceeds the unshifted direct gap with the coupling, so the strength of the absorption near the edge is uncertain."]}, "run_times": {"this_property": ["r²SCAN single point, 2 runs (8 atoms): 13 s (32 k-points) and 22 s (128 k-points) on 4 vCPUs (Intel Xeon).", "r²SCAN single point with band energies, 2 runs (8 atoms, 75 k-points): 20 s (bands at 3 k-points) and 47 s (bands at 80 k-points) on 4 vCPUs (Intel Xeon).", "HSE06 single point with band energies (8 atoms, 75 k-points, bands at 2 k-points): 12 s on 16 vCPUs (AMD EPYC).", "HSE06 single point (8 atoms, 75 k-points): 17 s on 16 vCPUs (AMD EPYC).", "r²SCAN+SOC single point with band energies (8 atoms, 75 k-points, with a search for the band edges over many further k-points): 30 s on 16 vCPUs (Intel Xeon).", "r²SCAN+SOC ground state and band symmetries (8 atoms, 4×4×4 k-mesh): 42 s on 16 vCPUs (Intel Xeon).", "r²SCAN+SOC single point with independent-particle optics (8 atoms, 5×5×5 k-mesh, 15×15×15 k-mesh for the optics, 208 bands): 15 min on 16 vCPUs (Intel Xeon).", "r²SCAN single point with independent-particle optics (8 atoms, 5×5×5 k-mesh, 15×15×15 k-mesh for the optics, 104 bands): 2.2 min on 16 vCPUs (Intel Xeon).", "r²SCAN single point with independent-particle optics (8 atoms, 128 k-points, 104 bands, k·p interpolation between the k-points): 95 s on 4 vCPUs (Intel Xeon).", "Together these used 5.3 vCPU-hours."]}}